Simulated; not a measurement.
{"series": "On the (110) face of a rutile dioxide, a metal atom takes 1 CH₃COO", "what_changes": "the compound", "about": "These values are gathered from the members' own records, and the series may have further members that aren't given here. A pair of members is compared in the methods that have both. The methods disagree on it if two put it in opposite orders, each by more than any stated margin, and it's otherwise too close to tell if one is within that margin. Signs are counted likewise. A percentage is null where the mean size is within the margin. Agreement between methods doesn't show that they're right.", "quantities": [{"quantity": "the energy to take up the last ligand from its acid, in eV", "methods_and_checks": ["A model of a step in thermal atomic layer etching. Materials and reagents are varied systematically, so this pair needn't be a known or workable etch. Each value is the energy of its equation's right side less the left, so a large positive one is a very unfavourable step. What isn't in square brackets is a gas. Each gas is the one written molecule, though some would condense or form dimers, as those of Al and Ga do strongly. Plane-wave PAW DFT, with no zero-point terms. Learned potentials proposed the structures, r²SCAN+rVV10 converged them, and any other method is a single point on those. RPBE has no dispersion term, so can put a state that dispersion binds, as it does a large adsorbed molecule, far too high. This sort missed our check against whether acetylacetone etches oxide powders continuously, a little or not at all, which tests only an order. Over 9 cases, the energy of an atom's whole removal from one flat face in r²SCAN+rVV10 put 7 of 20 like pairs (35%) in the measured order, where the mark was 75% and chance gives 50%. So these energies alone don't tell which oxides an acid etches. No other acid was tested. Split afterwards, 4 of 6 pairs of one valence were right, but only 3 of the other 14. The likely reason is that these energies lack the entropy of the gas that is used up, and so favour a metal that takes more ligands. With two or more ligands on the atom, one search alone can miss a far lower form. "], "members": [{"member": "SnO₂", "note": "[surface] + CH₃COOH → [Sn with 1 CH₃COO, 1 H]. Its own record lists a doubt.", "r²SCAN+rVV10": -3.18, "HSE06-D3(BJ)": -3.07, "rev-vdW-DF2": -2.65, "RPBE": -1.68, "ωB97M-V": -3.3}, {"member": "TiO₂", "note": "[surface] + CH₃COOH → [Ti with 1 CH₃COO, 1 H]. Its own record lists a doubt.", "r²SCAN+rVV10": -2.29, "HSE06-D3(BJ)": -2.24, "rev-vdW-DF2": -1.96, "RPBE": -0.83, "ωB97M-V": -2.32}], "agreement": {"margin": 0.03, "all methods but RPBE": {"on_each_member's_sign": {"agree": 2, "disagree": 0}, "on_each_pair's_order": {"agree": 1, "disagree": 0}}, "all methods": {"on_each_member's_sign": {"agree": 2, "disagree": 0}, "on_each_pair's_order": {"agree": 1, "disagree": 0}}, "HSE06-D3(BJ) against r²SCAN+rVV10": {"on_each_member's_sign": {"agree": 2, "disagree": 0}, "on_each_pair's_order": {"agree": 1, "disagree": 0}, "mean_difference": 0.08, "mean_absolute_difference_as_percent_of_the_mean_size": 2.9, "mean_absolute_difference_in_changes_between_members_as_percent_of_their_mean_size": 6.7}, "rev-vdW-DF2 against r²SCAN+rVV10": {"on_each_member's_sign": {"agree": 2, "disagree": 0}, "on_each_pair's_order": {"agree": 1, "disagree": 0}, "mean_difference": 0.43, "mean_absolute_difference_as_percent_of_the_mean_size": 15.7, "mean_absolute_difference_in_changes_between_members_as_percent_of_their_mean_size": 22.5}, "ωB97M-V against r²SCAN+rVV10": {"on_each_member's_sign": {"agree": 2, "disagree": 0}, "on_each_pair's_order": {"agree": 1, "disagree": 0}, "mean_difference": -0.075, "mean_absolute_difference_as_percent_of_the_mean_size": 2.7, "mean_absolute_difference_in_changes_between_members_as_percent_of_their_mean_size": 10.1}, "RPBE against r²SCAN+rVV10": {"on_each_member's_sign": {"agree": 2, "disagree": 0}, "on_each_pair's_order": {"agree": 1, "disagree": 0}, "mean_difference": 1.48, "mean_absolute_difference_as_percent_of_the_mean_size": 54.1, "mean_absolute_difference_in_changes_between_members_as_percent_of_their_mean_size": 4.5}}}]}